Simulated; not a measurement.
{"material": "amorphous SiO₂/largely crystalline HfO₂ with an oxide layer of 50% Al and 50% Y", "family": "dipole layers between amorphous silica and largely crystalline hafnia", "design": {"dopant": "Y", "codopant": "Al", "share": 50}, "added_cations_1e14_per_cm2": {"Al": 3.63, "Y": 3.63}, "method": "Learned potentials made this structure. NEP89 quenched the two films, and PET-MAD relaxed them, and then, with every mass set to 25 u, melted the middle of the stack at 5000 K, held it at 3200 K for 4.5 ps, cooled it to 1400 K in 9 ps and then to 100 K, and relaxed it. r²SCAN at 500 eV (PAW, Γ point, dipole correction) then relaxed it for up to 12 steps, towards 0.12 eV/Å. Atoms tagged 0 stayed where the potentials put them, and those tagged 2 moved as one body. The undoped stacks' and crystalline oxides' values were calculated beforehand in the DFT code, with the same PAW files. A threshold shift is the vacuum step of a blank, which is the same stack with a layer of HfO₂, less this stack's.", "check_against_measurements": "This method missed its check: for six elements, differences between mean shifts were 0.32 V off, where 0.25 was allowed and predicting no change gives 0.44. That supports a large change's direction, and not its size. The other quantities are unchecked. Measured with Al alone, in other stacks: +40 mV for each 10¹⁴/cm² (Suarez-Segovia et al., IEEE Electron Device Letters), and +0.12 V for 0.56 nm of its oxide (Zheng et al., IEEE Transactions on Electron Devices, 2022). Measured with Y alone, in other stacks: −0.14 V for 0.1 nm of its oxide, and −0.22 V for 0.7 nm (Zheng et al., IEEE Transactions on Electron Devices, 2022).", "limits": "There is no silicon channel, gate metal or fixed charge, and the layer was put at the interface by hand. The potentials have no explicit long-range electrostatics. PET-MAD's energies favour large dipoles more than r²SCAN's do, so it probably exaggerates differences between layers. The slab's free faces can set its gap. The melt's height is fixed by an assumed volume for each oxide, which the added thickness mostly repeats.", "note": "This is one small glass. Its step scatters from glass to glass by 0.6 to 1.2 V, depending on the layer, so only the mean of many is a prediction. A state's shares are as the DFT code divides it among the atoms, and another division would give other shares.", "zero_of_the_shifts": "The blank only adds HfO₂ to HfO₂, which should shift nothing, yet its vacuum step lies 0.26 ± 0.05 V from that of the stack with no layer, for an unknown cause. So the zero of these shifts is unsure by about that much, and those from the blank were mostly more negative than the measured ones. This layer's mean shift is negative from the blank and positive from the stack with no layer, so the calculation doesn't show which way it moves a threshold.", "threshold_shift_of_all_cells_V": {"mean": -0.181, "standard_error": 0.07, "cells": 128, "mean_from_the_stack_with_no_layer": 0.084}, "r2SCAN": {"vacuum_step_hafnia_less_silica_eV": -1.911, "slab_gap_eV": 4.159, "highest_filled_state_shares": {"O": 0.94, "Si": 0.0, "Hf": 0.06, "Al": 0.0, "Y": 0.0}, "lowest_empty_state_shares": {"O": 0.39, "Si": 0.0, "Hf": 0.6, "Al": 0.0, "Y": 0.0}, "threshold_shift_V": -0.012, "largest_force_left_eV_per_angstrom": 0.1, "dopants": {"Al": {"effective_coordination_number": 4.19, "oxygen_bond_angstrom": 1.783, "share_of_its_oxygens_on_Si": 0.36, "share_of_its_oxygens_on_Hf": 0.57}, "Y": {"effective_coordination_number": 4.73, "oxygen_bond_angstrom": 2.223, "share_of_its_oxygens_on_Si": 0.56, "share_of_its_oxygens_on_Hf": 0.39}}, "Si_O_Si_bridges": 43, "oxygens_on_one_Si": 10, "O_O_bonds": 0}, "structure_from_the_learned_potentials": {"cell_angstrom": [10.5, 10.5, 29.0], "elements": "O O O O O Si O Si O O O O Si O Si O Si O Si O O O O Si O Si Si Si O Si O O O Si O Si Si O Si Si O O Si O O Si O Si O O O O O O O Si Si O O O O Si O O O O O O Si O O Si O O O O Hf O Hf Hf Hf Hf O O O O O O O Hf O O O O O O Hf O Hf Hf O O O O O O Hf O O O O Hf O Hf O O O Hf O Hf O O O O Hf O O O O O Hf Hf Hf O O Hf Hf O O Hf O Hf Hf Hf O O Al O O O Y Al O O Al Y Al O Y O O Y O O", "tags": "11101000101010011001111111101001000111111101001000110011101000000100001011211122222121222121112122121111212211212121222222112212221211111211211211111111111111111111", "positions_angstrom": [[4.342, 1.648, 10.631], [2.372, 7.66, 9.919], [5.975, 5.178, 11.538], [7.817, 4.798, 8.097], [1.739, 0.129, 14.778], [1.522, 1.25, 6.346], [5.402, 3.393, 7.84], [4.64, 0.647, 6.477], [7.704, 9.702, 12.472], [2.52, 8.545, 5.526], [4.067, 4.639, 9.856], [1.077, 5.396, 6.826], [4.626, 0.371, 9.65], [9.558, 6.74, 8.058], [8.636, 4.002, 6.94], [9.802, 1.343, 10.038], [2.17, 6.872, 11.325], [3.071, 0.876, 6.232], [10.462, 2.067, 8.699], [5.118, 9.664, 13.101], [1.499, 7.781, 12.451], [7.496, 6.675, 9.8], [5.876, 2.114, 12.831], [0.353, 4.327, 10.593], [0.901, 1.042, 12.294], [8.808, 6.08, 13.671], [6.17, 9.363, 11.937], [1.106, 8.886, 6.243], [10.33, 3.394, 11.83], [4.436, 5.568, 5.845], [0.708, 10.421, 5.783], [0.865, 3.222, 9.539], [4.964, 9.688, 5.843], [10.241, 6.297, 6.638], [1.336, 2.779, 5.74], [8.45, 0.192, 13.51], [4.366, 4.969, 11.403], [8.86, 1.493, 12.613], [4.432, 2.16, 12.192], [10.118, 1.804, 11.624], [3.622, 6.322, 11.84], [9.52, 5.027, 10.05], [2.011, 4.146, 6.373], [8.872, 7.548, 14.404], [1.316, 8.785, 7.87], [4.153, 4.334, 8.324], [3.368, 1.303, 13.2], [5.995, 3.208, 6.315], [0.04, 7.7, 5.86], [4.352, 5.691, 7.465], [1.375, 5.476, 11.002], [6.407, 8.408, 18.801], [7.597, 3.036, 6.21], [9.241, 5.176, 5.971], [3.186, 10.102, 9.542], [1.776, 1.391, 13.631], [6.952, 6.453, 11.305], [9.753, 3.099, 7.681], [6.174, 7.766, 11.732], [5.626, 4.54, 5.45], [3.855, 8.33, 7.765], [4.02, 8.399, 6.135], [4.667, 7.1, 5.399], [5.421, 1.825, 5.711], [1.115, 1.322, 7.891], [5.774, 10.029, 10.476], [2.792, 3.655, 7.726], [5.012, 0.698, 8.061], [2.661, 8.774, 8.787], [3.067, 4.83, 5.331], [3.85, 3.68, 12.221], [8.626, 5.834, 9.026], [6.535, 2.441, 16.586], [0.098, 1.209, 17.268], [2.214, 2.024, 23.668], [3.576, 0.624, 18.14], [5.192, 8.121, 17.119], [0.73, 6.992, 18.568], [7.464, 8.421, 23.241], [2.212, 5.835, 22.146], [0.463, 8.422, 23.244], [0.464, 3.171, 23.243], [7.464, 6.948, 21.853], [5.403, 10.329, 16.597], [0.463, 9.673, 21.659], [6.346, 6.428, 16.978], [0.464, 1.7, 21.853], [5.715, 7.276, 23.667], [0.464, 4.423, 21.661], [5.543, 4.467, 16.848], [9.211, 9.715, 23.614], [3.994, 5.588, 17.821], [2.292, 5.608, 20.038], [8.871, 8.43, 19.135], [9.212, 2.024, 23.667], [7.313, 1.781, 19.001], [3.964, 8.421, 23.244], [7.462, 1.699, 21.853], [5.306, 1.561, 18.089], [5.713, 5.835, 22.145], [5.341, 4.281, 15.014], [1.85, 3.072, 19.575], [5.293, 3.018, 19.779], [6.123, 5.591, 19.919], [2.213, 7.275, 23.669], [9.72, 3.138, 18.96], [5.712, 0.586, 22.143], [9.213, 7.274, 23.669], [5.589, 0.181, 19.85], [3.545, 8.196, 18.461], [3.961, 4.421, 21.662], [3.679, 9.817, 19.556], [7.463, 9.672, 21.657], [2.32, 6.653, 17.373], [3.961, 9.671, 21.66], [6.827, 8.492, 15.764], [2.211, 9.716, 23.617], [2.213, 0.586, 22.144], [0.464, 6.949, 21.854], [9.213, 0.586, 22.142], [5.713, 2.025, 23.668], [5.713, 4.467, 23.619], [7.724, 5.42, 14.703], [9.069, 5.65, 19.949], [7.463, 3.171, 23.244], [3.964, 1.699, 21.854], [7.464, 4.358, 17.981], [3.963, 6.948, 21.857], [7.461, 4.422, 21.66], [2.21, 4.466, 23.62], [7.168, 3.671, 19.813], [9.214, 5.836, 22.144], [7.672, 10.067, 19.385], [1.315, 4.731, 17.562], [8.843, 6.836, 17.139], [0.571, 1.507, 19.259], [3.569, 4.131, 19.397], [9.213, 4.464, 23.617], [1.994, 0.282, 20.068], [8.587, 2.303, 17.356], [5.714, 9.717, 23.616], [0.465, 4.913, 19.37], [7.575, 6.664, 18.851], [3.963, 3.171, 23.245], [8.115, 0.127, 17.35], [3.678, 8.116, 15.85], [7.079, 10.198, 16.008], [4.159, 3.146, 17.609], [8.27, 6.133, 12.178], [9.393, 0.552, 19.998], [0.537, 4.315, 15.45], [10.007, 7.995, 17.845], [7.404, 0.729, 14.646], [1.54, 6.398, 15.608], [0.258, 0.036, 15.895], [7.016, 3.107, 14.355], [7.731, 6.955, 15.753], [10.311, 5.564, 13.792], [0.573, 7.832, 14.346], [0.32, 8.93, 16.593], [9.094, 3.171, 15.691], [3.98, 10.006, 14.763], [9.707, 10.194, 14.44], [1.399, 2.694, 14.427]]}, "structure_after_r2SCAN": {"cell_angstrom": [10.5, 10.5, 29.0], "elements": "O O O O O Si O Si O O O O Si O Si O Si O Si O O O O Si O Si Si Si O Si O O O Si O Si Si O Si Si O O Si O O Si O Si O O O O O O O Si Si O O O O Si O O O O O O Si O O Si O O O O Hf O Hf Hf Hf Hf O O O O O O O Hf O O O O O O Hf O Hf Hf O O O O O O Hf O O O O Hf O Hf O O O Hf O Hf O O O O Hf O O O O O Hf Hf Hf O O Hf Hf O O Hf O Hf Hf Hf O O Al O O O Y Al O O Al Y Al O Y O O Y O O", "tags": "11101000101010011001111111101001000111111101001000110011101000000100001011211122222121222121112122121111212211212121222222112212221211111211211211111111111111111111", "positions_angstrom": [[4.225, 1.687, 10.532], [2.408, 7.648, 9.915], [5.935, 5.155, 11.534], [7.817, 4.798, 8.097], [1.585, 0.059, 14.645], [1.522, 1.25, 6.346], [5.402, 3.393, 7.84], [4.64, 0.647, 6.477], [7.642, 9.651, 12.32], [2.52, 8.545, 5.526], [4.048, 4.662, 9.85], [1.077, 5.396, 6.826], [4.562, 0.395, 9.605], [9.558, 6.74, 8.058], [8.636, 4.002, 6.94], [9.705, 1.354, 9.973], [2.166, 6.864, 11.31], [3.071, 0.876, 6.232], [10.462, 2.067, 8.699], [5.065, 9.66, 12.984], [1.506, 7.799, 12.421], [7.428, 6.664, 9.708], [5.752, 2.047, 12.699], [0.331, 4.321, 10.6], [0.774, 0.97, 12.176], [8.7, 6.084, 13.529], [6.097, 9.351, 11.815], [1.106, 8.886, 6.243], [10.268, 3.37, 11.809], [4.436, 5.568, 5.845], [0.708, 10.421, 5.783], [0.857, 3.208, 9.559], [4.964, 9.688, 5.843], [10.241, 6.297, 6.638], [1.336, 2.779, 5.74], [8.343, 0.151, 13.374], [4.321, 4.95, 11.406], [8.737, 1.484, 12.515], [4.3, 2.133, 12.1], [10.012, 1.793, 11.552], [3.59, 6.297, 11.873], [9.501, 5.035, 10.066], [2.011, 4.146, 6.373], [8.751, 7.51, 14.325], [1.316, 8.785, 7.87], [4.153, 4.334, 8.324], [3.227, 1.246, 13.066], [5.995, 3.208, 6.315], [0.04, 7.7, 5.86], [4.352, 5.691, 7.465], [1.356, 5.473, 10.998], [6.117, 8.308, 18.573], [7.597, 3.036, 6.21], [9.241, 5.176, 5.971], [3.127, 10.125, 9.52], [1.641, 1.318, 13.511], [6.848, 6.464, 11.195], [9.753, 3.099, 7.681], [6.026, 7.764, 11.564], [5.626, 4.54, 5.45], [3.855, 8.33, 7.765], [4.02, 8.399, 6.135], [4.667, 7.1, 5.399], [5.421, 1.825, 5.711], [1.115, 1.322, 7.891], [5.725, 10.072, 10.396], [2.792, 3.655, 7.726], [5.012, 0.698, 8.061], [2.661, 8.774, 8.787], [3.067, 4.83, 5.331], [3.749, 3.66, 12.186], [8.626, 5.834, 9.026], [6.298, 2.346, 16.354], [-0.145, 1.102, 17.088], [1.935, 1.902, 23.418], [3.339, 0.453, 17.848], [4.95, 8.018, 16.87], [0.423, 6.849, 18.406], [7.185, 8.3, 22.991], [1.934, 5.714, 21.896], [0.185, 8.301, 22.994], [0.185, 3.05, 22.993], [7.185, 6.827, 21.603], [5.192, 10.221, 16.348], [0.184, 9.552, 21.409], [6.092, 6.324, 16.742], [0.186, 1.579, 21.603], [5.436, 7.155, 23.417], [0.185, 4.302, 21.41], [5.297, 4.354, 16.627], [8.933, 9.594, 23.364], [3.741, 5.45, 17.605], [2.035, 5.49, 19.782], [8.588, 8.317, 18.952], [8.934, 1.902, 23.417], [7.05, 1.661, 18.749], [3.686, 8.3, 22.994], [7.184, 1.577, 21.603], [5.043, 1.454, 17.832], [5.434, 5.714, 21.895], [5.2, 4.242, 14.784], [1.582, 2.946, 19.369], [5.045, 2.919, 19.506], [5.853, 5.481, 19.692], [1.934, 7.153, 23.419], [9.419, 3.013, 18.77], [5.434, 0.464, 21.893], [8.935, 7.153, 23.418], [5.313, 0.086, 19.613], [3.287, 8.066, 18.238], [3.683, 4.3, 21.412], [3.426, 9.699, 19.304], [7.184, 9.551, 21.407], [2.067, 6.538, 17.274], [3.683, 9.55, 21.41], [6.584, 8.374, 15.516], [1.932, 9.595, 23.367], [1.934, 0.465, 21.894], [0.185, 6.828, 21.604], [8.935, 0.465, 21.892], [5.434, 1.904, 23.418], [5.434, 4.346, 23.369], [7.601, 5.362, 14.494], [8.766, 5.508, 19.724], [7.184, 3.049, 22.994], [3.685, 1.578, 21.604], [7.198, 4.269, 17.742], [3.684, 6.826, 21.607], [7.182, 4.301, 21.41], [1.932, 4.345, 23.37], [6.941, 3.556, 19.558], [8.935, 5.714, 21.894], [7.393, 9.963, 19.148], [1.044, 4.591, 17.377], [8.589, 6.741, 16.968], [0.298, 1.395, 19.078], [3.301, 3.99, 19.15], [8.934, 4.343, 23.367], [1.746, 0.174, 19.813], [8.35, 2.169, 17.126], [5.435, 9.595, 23.366], [0.176, 4.785, 19.158], [7.29, 6.562, 18.644], [3.685, 3.049, 22.994], [7.871, -0.018, 17.132], [3.439, 8.042, 15.618], [6.862, 10.072, 15.767], [3.882, 3.009, 17.345], [8.193, 6.257, 12.046], [9.111, 0.436, 19.768], [0.354, 4.237, 15.256], [9.746, 7.893, 17.676], [7.28, 0.668, 14.491], [1.36, 6.294, 15.488], [0.104, -0.064, 15.748], [6.895, 3.063, 14.166], [7.516, 6.862, 15.565], [10.197, 5.557, 13.617], [0.471, 7.767, 14.247], [0.137, 8.834, 16.472], [8.907, 3.082, 15.505], [3.785, 9.898, 14.546], [9.586, 10.132, 14.292], [1.266, 2.622, 14.297]]}, "run_times": ["melt and quench of 2 cells with the learned potential PET-MAD, 64 runs (164 atoms): 1,967 to 5,320 s each on 4 vCPUs (AMD EPYC, Intel Xeon).", "r²SCAN relaxation, 128 runs (164 atoms): 101 to 835 s each on 16 vCPUs (AMD EPYC, Intel Xeon).", "HSE06 single point, 4 runs (164 atoms): 487 to 615 s each on 16 vCPUs (AMD EPYC)."]}